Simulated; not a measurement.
{"formula": "La2Cu2P3", "space_group": "C2/m", "property": "Bader charges", "method": {"name": "r²SCAN, with Bader's analysis of the density", "program": "our DFT code", "known_error": "In our tests on over 100 crystals, our DFT code's and VASP's mean charges of an element differed by 0.01 e in the median, and by about 0.3 e at most, in perchlorates, where our DFT code's match a calculation with all the electrons."}, "notes": ["Sites are numbered by element in the order of the structure's list, and are given only where an element's atoms differ by 0.05 e or more.", "A Bader charge is not an oxidation state: in a salt it's usually smaller, and in an alloy it also counts how the atoms share the space.", "Our own script averages the atoms' charges, and gives any maximum of the density on a bond between two like atoms of a non-metal or metalloid to those atoms.", "Electrons between the atoms, as in an electride, count as an atom's unless the density has a maximum there."], "caution": "The crystal's structure or ground state is in some doubt; see the notes after the results.", "structure": {"cell": {"a": 15.296, "b": 4.099, "c": 11.359, "beta": 126.9}, "sites": [["La", "4i", 0.1057, 0, 0.4368], ["La", "4i", 0.2389, 0, 0.8428], ["Cu", "4i", 0.084, 0, 0.1416], ["Cu", "4i", 0.4544, 0, 0.1777], ["P", "4i", 0.105, 0, 0.9517], ["P", "4i", 0.3503, 0, 0.7064], ["P", "4i", 0.4308, 0, 0.3794]], "relaxed_in": "r²SCAN", "starting_structure": "a calculated one from the Alexandria database"}, "values": {"mean_charges_e": {"La": 1.62, "Cu": 0.19, "P": -1.21}, "charges_of_unlike_sites_e": {"Cu1": 0.24, "Cu2": 0.14, "P1": -1.17, "P2": -1.33, "P3": -1.12}, "mean_basin_volumes_Å3": {"La": 21.3, "Cu": 13.9, "P": 24.0}}, "ground_state": {"method": "r²SCAN", "program": "our DFT code", "energy_above_hull_meV_per_atom": 19, "magnetic_order": "none"}, "notes_on_the_results": {"notes": ["The remaining notes are on the crystal's structure and ground state.", "The ground state's bands, in r²SCAN, touch or overlap only slightly, and that functional can close a real gap."]}, "run_times": {"this_property": ["Our DFT code, r²SCAN single point with Bader charges (14 atoms, 375 k-points): 23 s on 16 vCPUs (AMD EPYC)."]}}